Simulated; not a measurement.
{"formula": "TaPdAl", "space_group": "I4mm", "property": "relaxed structure and formation energy", "method": {"name": "r²SCAN", "program": "dft", "known_error": "On alloys and other crystals with few anions or none in our tests, it missed measured formation enthalpies by 0.05 eV per atom and volumes by 1.5% on average. Its competing phases and elements may have used any of our builds. Put on one zero, their energies agreed within 0.13 meV per atom in nine of ten, but about one magnetic run in fifty ended in another state."}, "notes": ["A learned potential took the relaxation's first steps, and DFT finished it. No distortion of lower symmetry was looked for, except any that an order of spins or orbitals brings, so the crystal may be unstable against one.", "The values with spin–orbit coupling rest on a further run, with no atom moved. All the others leave it out.", "The hull is built from a list of measured and predicted phases of these elements, in the same method. Most of those were relaxed by a learned potential and then loosely by DFT, which in a few left the potential's cell as it was.", "In our tests the cohesive energies of 22 transition metals missed by 0.4 eV per atom on average, and a compound carries its elements' errors in proportion.", "The states at the Fermi level are averaged over about 0.1 eV.", "The formation energy is relative to bcc Ta, fcc Pd (ferromagnetic in r²SCAN, unlike the real metal; the moments lower that metal by about 10 meV per Pd atom) and fcc Al.", "Our list of phases has no other structure of this formula, so none was compared."], "structure": {"cell": {"a": 2.88, "c": 11.15}, "sites": [["Ta", "2a", 0, 0, 0], ["Pd", "2a", 0, 0, 0.316], ["Al", "2a", 0, 0, 0.6726]], "relaxed_in": "r²SCAN", "before_relaxation": {"source": "a calculated one from the Alexandria database", "space_group": "I4mm", "cell": {"a": 2.906, "c": 11.189}, "sites": [["Ta", "2a", 0, 0, 0], ["Pd", "2a", 0, 0, 0.3165], ["Al", "2a", 0, 0, 0.672]]}}, "values": {"formation_energy_eV_per_atom": -0.556, "energy_above_hull_meV_per_atom": 64, "cohesive_energy_eV_per_atom": 5.77, "band_gap_eV": 0.0, "states_at_fermi_level_per_eV_per_atom": 0.35, "unenhanced_sommerfeld_coefficient_mJ_per_K2_per_mol_of_atoms": 0.84, "density_g_per_cm3": 11.29, "volume_Å3_per_atom": 15.42, "magnetic_order": "none", "formation_energy_with_spin_orbit_eV_per_atom": -0.553, "band_gap_with_spin_orbit_eV": 0.0, "states_at_fermi_level_with_spin_orbit_per_eV_per_atom": 0.36, "dimensions_of_bonding": 3, "is_polar": true, "nearest_neighbours_Å": {"Pd–Al": 2.59, "Ta–Al": 2.8}, "neighbours": {"Ta": "4 Al at 2.80 Å, 4 Ta at 2.88 Å and 4 Pd at 2.89 Å [cuboctahedron]", "Pd": "4 Al at 2.59 Å, 4 Pd at 2.88 Å and 4 Ta at 2.89 Å [cuboctahedron]", "Al": "4 Pd at 2.59 Å, 4 Ta at 2.80 Å and 4 Al at 2.88 Å [cuboctahedron]"}, "lowest_mixture_of_other_formulas": [{"formula": "PdAl", "space_group": "P2_13", "share_of_atoms": 0.667, "formation_energy_eV_per_atom": -0.926, "structure_is_from": "the Materials Project"}, {"formula": "Ta", "space_group": "P-42_1m", "share_of_atoms": 0.333, "formation_energy_eV_per_atom": -0.01, "lies_below_the_elements_reference": true, "structure_is_from": "the Materials Project"}], "energy_above_that_mixture_meV_per_atom": 64}, "notes_on_the_results": {"notes": ["No lower state came from starting with parallel spins."]}, "run_times": {"relaxation_and_ground_state": ["The learned potential PET-MAD, first guess at the structure, which DFT may not use (3 atoms): 13 s on 4 vCPUs (AMD EPYC).", "r²SCAN single point, 4 runs (3 atoms): from 6 s (800 k-points, light settings) to 9 s (800 k-points, spin-polarised, light settings) on 4 vCPUs (AMD EPYC), summing to 31 s.", "r²SCAN relaxation (3 atoms, 800 k-points, 5 steps): 10 s on 4 vCPUs (AMD EPYC).", "r²SCAN relaxation (3 atoms, 4,608 k-points, 5 steps): 11 s on 16 vCPUs (AMD EPYC).", "r²SCAN single point with band energies (3 atoms, 1,125 k-points, bands at 351 k-points): 14 s on 4 vCPUs (AMD EPYC).", "r²SCAN single point with density of states (3 atoms, 3,087 k-points): 14 s on 4 vCPUs (AMD EPYC).", "r²SCAN+SOC single point with density of states (3 atoms, 3,087 k-points): 17 s on 16 vCPUs (AMD EPYC).", "Together these used 13 vCPU-minutes."]}}